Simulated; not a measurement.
{"formula": "Nd4InSbS9", "space_group": "P4_32_12", "property": "cell", "units": {"volume": "Å³ per atom", "a": "Å", "c": "Å"}, "notes": ["A calculated cell leaves out zero-point and thermal expansion, unless its method names them.", "The starting structure is a measured one from the Crystallography Open Database, with 120 atoms in the primitive cell.", "Our PAW files hold the 4f electrons of Nd in the core, as those of a trivalent ion, so its 4f moments and levels are left out unless a method treats that shell by name.", "A method without structure_from relaxed the crystal itself. Its time sums all of its runs on this crystal, with any search of magnetic orders. A method with structure_from starts from that ground state, whose runs its time leaves out, and so does one with relaxed_again_from, which then relaxes the crystal by its own method. Runs on elements and free atoms, which many crystals share, are mostly left out too. Machines differ, so like runs' times can differ severalfold. K-points are counted before symmetry."], "calculated": {"the local density approximation": [{"method": "LDA", "program": "our DFT code", "values": {"volume": 22.61, "a": 9.935, "c": 27.494}, "vCPU_hours": 24, "longest_run": "Our DFT code, LDA single point with band energies (120 atoms, 9 k-points, bands at 20 k-points): 30 min on 16 vCPUs (Intel Xeon)"}], "GGAs": [{"method": "AM05", "program": "VASP 6.6.1", "values": {"volume": 23.48, "a": 10.077, "c": 27.745}}, {"method": "BLYP", "program": "our DFT code", "values": {"volume": 26.46, "a": 10.53, "c": 28.63}, "vCPU_hours": 26, "longest_run": "Our DFT code, BLYP single point with band energies (120 atoms, 9 k-points, bands at 19 k-points): 27 min on 16 vCPUs (Intel Xeon)"}, {"method": "PBE", "program": "VASP 6.6.1", "values": {"volume": 24.56, "a": 10.243, "c": 28.095}}, {"method": "PBE", "program": "our DFT code", "values": {"volume": 24.58, "a": 10.244, "c": 28.108}, "vCPU_hours": 18, "longest_run": "Our DFT code, PBE relaxation (120 atoms, 9 k-points, 8 steps): 27 min on 16 vCPUs (AMD EPYC)"}, {"method": "PBEsol", "program": "our DFT code", "values": {"volume": 23.26, "a": 10.036, "c": 27.713}, "vCPU_hours": 16, "longest_run": "Our DFT code, PBEsol single point with band energies (120 atoms, 9 k-points, bands at 20 k-points): 20 min on 16 vCPUs (AMD EPYC)"}, {"method": "PBEsol", "program": "VASP 6.6.1", "values": {"volume": 23.23, "a": 10.031, "c": 27.704}}, {"method": "revPBE", "program": "our DFT code", "values": {"volume": 25.34, "a": 10.364, "c": 28.311}, "vCPU_hours": 26, "longest_run": "Our DFT code, revPBE single point with band energies (120 atoms, 9 k-points, bands at 12 k-points): 26 min on 16 vCPUs (Intel Xeon)"}, {"method": "RPBE", "program": "our DFT code", "values": {"volume": 25.63, "a": 10.412, "c": 28.375}, "vCPU_hours": 18, "longest_run": "Our DFT code, RPBE single point with band energies (120 atoms, 9 k-points, bands at 6 k-points): 21 min on 16 vCPUs (Intel Xeon)"}], "GGAs with dispersion forces": [{"method": "optB88-vdW", "program": "VASP 6.6.1", "values": {"volume": 24.23, "a": 10.175, "c": 28.082}}, {"method": "PBE+D3", "program": "our DFT code", "values": {"volume": 23.47, "a": 10.061, "c": 27.819}, "vCPU_hours": 30, "longest_run": "Our DFT code, PBE+D3 relaxation (120 atoms, 9 k-points, 9 steps): 51 min on 16 vCPUs (Intel Xeon)"}, {"method": "revPBE+D3", "program": "our DFT code", "values": {"volume": 23.11, "a": 9.998, "c": 27.74}, "vCPU_hours": 19, "longest_run": "Our DFT code, revPBE+D3 relaxation (120 atoms, 9 k-points, 9 steps): 21 min on 16 vCPUs (Intel Xeon)"}, {"method": "rVV10", "program": "VASP 6.6.1", "values": {"volume": 24.71, "a": 10.242, "c": 28.272}}, {"method": "vdW-DF2", "program": "VASP 6.6.1", "values": {"volume": 26.42, "a": 10.491, "c": 28.809}}], "meta-GGAs": [{"method": "LAK", "program": "VASP 6.6.1", "values": {"volume": 25.34, "a": 10.354, "c": 28.366}}, {"method": "r²SCAN", "program": "our DFT code", "values": {"volume": 24.35, "a": 10.209, "c": 28.038}}, {"method": "r²SCAN", "program": "VASP 6.6.1", "values": {"volume": 24.34, "a": 10.206, "c": 28.034}}, {"method": "r²SCAN+D3", "program": "our DFT code", "values": {"volume": 23.87, "a": 10.131, "c": 27.911}, "vCPU_hours": 5.2, "longest_run": "Our DFT code, r²SCAN+D3 single point (120 atoms, 16 k-points): 4.6 min on 16 vCPUs (AMD EPYC)"}, {"method": "r²SCAN+D4", "program": "our DFT code", "values": {"volume": 24.03, "a": 10.157, "c": 27.952}, "vCPU_hours": 3.9, "longest_run": "Our DFT code, r²SCAN+D4 relaxation (120 atoms, 9 k-points, 7 steps): 5.2 min on 16 vCPUs (Intel Xeon)"}, {"method": "r²SCAN+rVV10", "program": "our DFT code", "values": {"volume": 23.91, "a": 10.135, "c": 27.936}}, {"method": "SCAN", "program": "VASP 6.6.1", "values": {"volume": 24.13, "a": 10.172, "c": 27.98}}], "hybrid functionals": [{"method": "HSE06", "program": "our DFT code", "values": {"volume": 24.24, "a": 10.204, "c": 27.937}}, {"method": "HSE06+D3", "program": "our DFT code", "values": {"volume": 22.93, "a": 9.988, "c": 27.586}, "vCPU_hours": 261, "longest_run": "Our DFT code, HSE06+D3 relaxation (120 atoms, 2 k-points, 8 steps): 6.4 h on 32 vCPUs (Intel Xeon)"}, {"method": "HSEsol", "program": "our DFT code", "values": {"volume": 23.4, "a": 10.071, "c": 27.68}, "vCPU_hours": 348, "longest_run": "Our DFT code, HSEsol relaxation (120 atoms, 2 k-points, 8 steps): 7.9 h on 32 vCPUs (Intel Xeon)"}, {"method": "PBE0", "program": "our DFT code", "values": {"volume": 24.22, "a": 10.2, "c": 27.939}, "vCPU_hours": 207, "longest_run": "Our DFT code, PBE0 relaxation (120 atoms, 2 k-points, 6 steps): 5.6 h on 32 vCPUs (Intel Xeon)"}, {"method": "r²SCAN0", "program": "our DFT code", "values": {"volume": 24.2, "a": 10.193, "c": 27.948}, "vCPU_hours": 192, "longest_run": "Our DFT code, r²SCAN0 relaxation (120 atoms, 2 k-points, 6 steps): 5.1 h on 32 vCPUs (Intel Xeon)"}, {"method": "r²SCANh", "program": "our DFT code", "values": {"volume": 24.3, "a": 10.207, "c": 27.997}, "vCPU_hours": 165, "longest_run": "Our DFT code, r²SCANh relaxation (120 atoms, 2 k-points, 4 steps): 4.3 h on 32 vCPUs (Intel Xeon)"}]}, "without_a_value": [{"methods": ["B3LYP in our DFT code", "BEEF-vdW in VASP", "rev-vdW-DF2 in VASP", "optB86b-vdW in VASP", "vdW-DF-cx in VASP", "vdW-DF3-opt2 in VASP", "MS2 in VASP"], "why": "It gave no result. It was stopped before it finished."}, {"methods": ["HSE06 in VASP"], "why": "Our set-up doesn't run it."}, {"methods": ["r²SCAN in ABINIT"], "why": "Our set-up doesn't run it."}, {"methods": ["r²SCAN-L in VASP"], "why": "Our set-up doesn't run it."}, {"methods": ["OFR2 in VASP"], "why": "Our set-up doesn't run it."}]}